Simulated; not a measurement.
{"formula": "SrAu2SnS4", "space_group": "I222", "property": "Seebeck coefficient against doping and temperature", "of": {"carriers": "electrons"}, "method": {"name": "Boltzmann equation at a constant relaxation time, on HSE06's bands with spin–orbit coupling, as our own script fitted them to its levels and r²SCAN's", "program": "The DFT code and BoltzTraP2 26.3.1", "known_error": "In our only tests with gaps over 1 eV in r²SCAN, on three oxides and TiCoSb, whose gaps reach 2.2 eV, it fell short of all 14 measured coefficients, typically by a third."}, "notes": ["BoltzTraP2 interpolated the bands from 153 k-points that symmetry leaves distinct, and misses further points near the edges by about 1 meV.", "Each mass is that of one parabolic band with as many electrons and the same conductivity or Seebeck coefficient.", "The values without an axis are for grains of all orientations side by side.", "While one sign of carrier conducts, the coefficient depends on how the relaxation time changes with energy, and not on its length. The second set of values has scattering in proportion to the density of states, which in doped crystals missed measurements by more, nearly always falling short, and sometimes had the wrong sign.", "The highest power factor is sought among the dopings of 10¹⁷ to 10²¹ per cm³ that give the coefficient the carriers' own sign, and leave the Fermi level within 0.5 eV of the gap.", "Doping only moves the Fermi level in the static crystal's bands, which is crude at 10²¹ per cm³. Phonon drag and polarons are left out, and whether the crystal can be so doped or so heated isn't calculated."], "caution": "Some of these results are doubtful; see the notes after them.", "values": {"net_doping_per_cm3": [1e+18, 1e+19, 1e+20, 1e+21], "seebeck_coefficient_microvolt_per_K": {"300 K": [-378, -189, -57, null], "600 K": [-468, -273, -107, -47], "900 K": [-526, -330, -153, -62]}, "seebeck_coefficient_with_scattering_by_density_of_states_microvolt_per_K": {"300 K": [-330, -146, -27, null], "600 K": [-413, -220, -56, 64], "900 K": [-464, -268, -88, 49]}, "seebeck_coefficient_by_axis_microvolt_per_K": {"a": {"300 K": [-380, -191, -58, null], "600 K": [-470, -275, -109, -52], "900 K": [-529, -333, -156, -66]}, "b": {"300 K": [-377, -188, -56, null], "600 K": [-467, -272, -106, -33], "900 K": [-524, -328, -150, -47]}, "c": {"300 K": [-376, -188, -55, null], "600 K": [-465, -271, -104, -59], "900 K": [-524, -328, -152, -75]}}, "conductivity_over_relaxation_time_1e18_per_ohm_m_s": {"300 K": [0.067, 0.67, 5.9, null], "600 K": [0.063, 0.62, 5.5, 22], "900 K": [0.055, 0.54, 4.7, 20]}, "conductivity_over_relaxation_time_by_axis_1e18_per_ohm_m_s": {"a": {"300 K": [0.082, 0.82, 7.4, null], "600 K": [0.078, 0.77, 6.9, 30], "900 K": [0.068, 0.67, 5.9, 26]}, "b": {"300 K": [0.071, 0.7, 6.1, null], "600 K": [0.066, 0.65, 5.7, 22], "900 K": [0.057, 0.56, 4.8, 19]}, "c": {"300 K": [0.049, 0.48, 4.2, null], "600 K": [0.045, 0.44, 3.8, 16], "900 K": [0.039, 0.38, 3.3, 14]}}, "undoped_seebeck_coefficient_microvolt_per_K": {"900 K": -82}, "undoped_seebeck_coefficient_with_scattering_by_density_of_states_microvolt_per_K": {"900 K": -344}, "undoped_seebeck_coefficient_by_axis_microvolt_per_K": {"a": {"900 K": -524}, "b": {"900 K": -124}, "c": {"900 K": 320}}, "undoped_conductivity_over_relaxation_time_1e18_per_ohm_m_s": {"900 K": 0.00035}, "undoped_conductivity_over_relaxation_time_by_axis_1e18_per_ohm_m_s": {"a": {"900 K": 0.00032}, "b": {"900 K": 0.00035}, "c": {"900 K": 0.00038}}, "undoped_carriers_of_each_sign_per_cm3": {"900 K": 3500000000000000.0}, "fermi_level_above_the_conduction_band_bottom_eV": {"300 K": [-0.05, 0.02, 0.18, null], "600 K": [-0.16, -0.03, 0.16, 0.48], "900 K": [-0.29, -0.1, 0.12, 0.43]}, "conductivity_mass_in_electron_masses": {"300 K": [0.42, 0.42, 0.48, null], "600 K": [0.45, 0.45, 0.51, 1.3], "900 K": [0.52, 0.52, 0.6, 1.4]}, "seebeck_mass_in_electron_masses": {"300 K": [0.41, 0.41, 0.41, null], "600 K": [0.41, 0.41, 0.42, 0.8], "900 K": [0.43, 0.43, 0.45, 0.71]}, "highest_power_factor_over_relaxation_time_1e10_W_per_m_K2_s": {"300 K": 2.6, "600 K": 6.6, "900 K": 11}, "doping_at_that_power_factor_per_cm3": {"300 K": 2e+19, "600 K": 5e+19, "900 K": 1e+20}, "seebeck_coefficient_at_that_power_factor_microvolt_per_K": {"300 K": -134, "600 K": -145, "900 K": -151}, "gap_of_these_bands_eV": 1.5}, "structure": {"cell": {"a": 6.514, "b": 7.61, "c": 8.038}, "sites": [["Sr", "2a", 0, 0, 0], ["Au", "4h", 0.5, 0.3048, 0], ["Sn", "2d", 0, 0.5, 0], ["S", "8k", 0.212, 0.3086, 0.83]], "relaxed_in": "r²SCAN+rVV10", "starting_structure": "a calculated one, made by putting other elements into a structure from the Materials Project or the Crystallography Open Database and relaxing it with the learned potential PET-OMat"}, "ground_state": {"method": "r²SCAN+rVV10", "program": "dft", "energy_above_hull_meV_per_atom": 57, "magnetic_order": "none"}, "notes_on_the_results": {"notes": ["The bands are r²SCAN's, corrected by a fit to HSE06's own levels at 42 k-points. Near the edges the fit misses a point that is left out of it by about 3 meV, on average.", "The bands have a gap of 1.50 eV, against a gap of 1.04 eV in r²SCAN with spin–orbit coupling.", "Within 0.3 eV of their bottom, the conduction bands have minima at Γ (one valley).", "The undoped values hang on the gap, and the coefficient above all on the assumption that electrons and holes have the same relaxation time. At 900 K they hold only for a perfect crystal, since a real one's defects can outnumber so few carriers. At 300 and 600 K the gap is too wide for the sums to give them.", "A null Seebeck coefficient at one doping is where the Fermi level would lie over 0.5 eV beyond the gap, which wasn't calculated.", "The remaining notes are on the crystal's structure and ground state.", "At its size, the gap in r²SCAN+rVV10 is typically 20 to 40% too narrow, by our tests, and can be under half the real one."]}, "run_times": {"this_property": ["r²SCAN single point, 2 runs (8 atoms): 9 s (45 k-points) and 17 s (192 k-points) on 4 vCPUs (AMD EPYC).", "r²SCAN single point with band energies, 2 runs (8 atoms, 45 k-points): 8 s (bands at 8 k-points) and 20 s (bands at 51 k-points) on 4 vCPUs (AMD EPYC).", "r²SCAN+SOC single point with band energies, 4 runs (8 atoms, 45 k-points): from 18 s (bands at 24 k-points) to 27 s (bands at 86 k-points) on 16 vCPUs (Intel Xeon), summing to 84 s.", "r²SCAN+SOC single point with band energies, 2 runs (8 atoms, 45 k-points): 29 s (bands at 8 k-points) and 29 s (bands at 5 k-points) on 4 vCPUs (Intel Xeon).", "Gaussian-process model of a hybrid's correction to the bands, 3 runs: 1 s each on 4 vCPUs (Intel Xeon), summing to 3 s.", "HSE06+SOC single point with band energies, 2 runs (8 atoms, 3×3×3 k-mesh, light settings): 2.6 min (bands at 15 k-points) and 4.1 min (bands at 19 k-points) on 16 vCPUs (Intel Xeon).", "BoltzTraP2, band interpolation and Boltzmann transport (8 atoms, 6 bands, 153 irreducible k-points): 4 s on 4 vCPUs (Intel Xeon).", "BoltzTraP2, band interpolation and search for valleys (8 atoms, 6 bands, 153 irreducible k-points): 2 s on 4 vCPUs (Intel Xeon).", "Together these used 2.3 vCPU-hours."]}}